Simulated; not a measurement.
{"formula": "MoSiP3O11", "space_group": "R-3c", "property": "magnetic ground state among collinear orders", "method": {"name": "r²SCAN+U (U = 2.7 eV on Mo)", "program": "dft", "known_error": "On oxides and halides with a U in our tests, it told rightly whether a magnet has a net moment or is an antiferromagnet in 158 of 184, missed measured ordered moments by 0.3 μB on average, and gave an order to 10 of 11 that really have none. Its competing phases and elements may have used one too. Put on one zero, their energies agreed within 0.13 meV per atom in nine of ten, but about one magnetic run in fifty ended in another state."}, "notes": ["The moments are spins alone, and a site's is that within a sphere whose radius is about 0.4 of its atom's shortest bond. That holds only a third to three quarters of a 4d or 5d ion's spin.", "The gap in r²SCAN+U may be too narrow, but a U on Mo or W can also open a gap in a crystal that is really a metal."], "caution": "Some of these results are doubtful; see the notes after them.", "values": {"magnetic_order": "antiferromagnetic", "kind_of_order_is_decided_in_this_method": false, "net_moment_μB_per_formula_unit": 0.0, "site_moments_μB": {"Mo": [1.79, -1.79]}, "list_of_orders": [{"order": "the ground state's order (spins opposed in all of the Mo–Mo pairs at 4.92 Å and all at 7.28 Å)", "energy_meV_per_magnetic_atom": -0.9}, {"order": "spins opposed in all of the Mo–Mo pairs at 4.92 Å and none at 7.28 Å", "energy_meV_per_magnetic_atom": -0.7}, {"order": "spins opposed in 2/3 of the Mo–Mo pairs at 4.92 Å and all at 7.28 Å", "energy_meV_per_magnetic_atom": -0.6}, {"order": "spins opposed in 2/3 of the Mo–Mo pairs at 4.92 Å and none at 7.28 Å", "energy_meV_per_magnetic_atom": -0.5}, {"order": "parallel spins", "energy_meV_per_magnetic_atom": 0}]}, "structure": {"cell": {"a": 8.463, "c": 40.173}, "sites": [["Mo", "12c", 0, 0, 0.1593], ["Si", "12c", 0, 0, 0.0395], ["P", "36f", 0.0044, 0.3007, 0.214], ["O", "6b", 0, 0, 0], ["O", "18e", 0.218, 0, 0.25], ["O", "36f", 0.0438, 0.1983, 0.553], ["O", "36f", 0.0736, 0.2228, 0.8728], ["O", "36f", 0.0945, 0.2329, 0.1905]], "relaxed_in": "r²SCAN+U (U = 2.7 eV on Mo)", "starting_structure": "a measured one from the Crystallography Open Database"}, "ground_state": {"method": "r²SCAN+U", "program": "dft", "energy_above_hull_meV_per_atom": 0}, "notes_on_the_results": {"notes": ["By their coarse meshes of k-points, the list's energies can be several meV off.", "The lowest orders that were compared lie within 1 meV per magnetic atom of each other, so in this method the crystal would order only below about 10 K, if at all, unless other pairs of spins couple more strongly.", "The magnetic order is undecided, since the lowest states are too close to rank with confidence. One of them has a net moment of 1.5 μB per formula unit, and the values are for another. Spins are opposed in all of the Mo–Mo pairs at 4.92 Å. The spins form alternating (012) layers, 2.5 to 4.4 Å apart.", "This is the lowest state found from 11 collinear starts. The list's distances and energies, per Mo, are from rougher runs with fewer k-points, on the structure relaxed from parallel spins. With the full k-points, and relaxed only where that promised a gain, this state lies 0.9 meV per Mo below parallel spins. Relaxing this order promised next to no gain, so its structure is the one to which the parallel start relaxed. The gap depends on the order: in r²SCAN+U and on the same k-points, another state, with a net moment of 1.5 μB per formula unit, has a gap that is 0.11 eV narrower. The list leaves out further states, from −0.4 up."]}}